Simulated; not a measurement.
{"formula": "K2CuAuBr6", "space_group": "I4/mmm", "property": "spin–orbit splittings at the band edges", "method": {"name": "r²SCAN with spin–orbit coupling", "program": "dft", "known_error": "In our tests on 11 semiconductors with no atom heavier than tellurium, r²SCAN's split-off energies were typically 5% under the measured ones (in Carrier and Wei, arXiv:cond-mat/0403409), while its gaps are usually too narrow, and its spin splittings have had only one test against measurement (Sakano et al., arXiv:1205.3005)."}, "notes": ["The bands, and so the gap, were made self-consistent with spin–orbit coupling, with no atom moved.", "The crystal has an inversion, which with time reversal keeps every level twofold, so no band's spins are split.", "Coordinates of k are in the reciprocal axes of the conventional cell.", "The remaining notes are on the crystal's structure and ground state.", "r²SCAN binds monovalent Cu in halides too weakly against divalent Cu and the metal, by 0.3 to 0.5 eV for each Cu atom in our tests against measurement. So it makes the real CuCl, CuBr and CuI unstable, and halides with less Cu too stable.", "r²SCAN+rVV10 puts Cu's and Ag's filled d levels too high, so such a compound's gap is typically 1 to 2 eV too narrow, and can close."], "structure": {"cell": {"a": 7.371, "c": 10.888}, "sites": [["K", "4d", 0, 0.5, 0.25], ["Cu", "2a", 0, 0, 0], ["Au", "2b", 0, 0, 0.5], ["Br", "4e", 0, 0, 0.2135], ["Br", "8h", 0.2604, 0.2604, 0]], "relaxed_in": "r²SCAN+rVV10", "starting_structure": "a calculated one from the Open Quantum Materials Database"}, "values": {"r²SCAN_gap_without_the_coupling_eV": 0.22, "r²SCAN_gap_with_the_coupling_eV": 0.23, "valence_top_at": "near k = (0.35, 0, 0.01)", "conduction_bottom_at": "near k = (0.5, 0, 0)", "valence_spin_splitting_meV": 0, "valence_spin_splitting_coefficient_α_eV_Å": 0, "conduction_spin_splitting_meV": 0, "conduction_spin_splitting_coefficient_α_eV_Å": 0}, "ground_state": {"method": "r²SCAN+rVV10", "program": "dft", "energy_above_hull_meV_per_atom": 22, "magnetic_order": "none"}, "notes_on_the_results": {"notes": ["Without the coupling, neither edge is a threefold level that lies clear of the other bands, so no split-off energy is given."]}, "run_times": {"this_property": ["r²SCAN single point, 2 runs (10 atoms): 7 s (3×3×3 k-mesh) and 7 s (5×5×5 k-mesh) on 4 vCPUs.", "r²SCAN single point with band energies, 4 runs (10 atoms, 75 k-points): from 8 s (bands at 10 k-points) to 20 s (bands at 63 k-points) on 4 vCPUs (AMD EPYC), summing to 52 s.", "r²SCAN+SOC single point with band energies (10 atoms, 75 k-points, with a search for the band edges over many further k-points): 9 s on 16 vCPUs (AMD EPYC).", "Together these used 6.8 vCPU-minutes."]}}